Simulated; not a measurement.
{"formula": "Pb2V3O9", "space_group": "Cc", "property": "electric field gradients and quadrupole couplings", "method": {"name": "r²SCAN+U (U = 1 eV on V)", "program": "dft", "known_error": "In our tests on 74 crystals, none a known magnet or with a U, 83 quadrupole couplings lay typically 10% from the measured ones, but small ones can be far off, and in four salts with nearly degenerate d orbitals Fe's Mössbauer splittings were mostly 1.6 to 3 times too large."}, "notes": ["The gradients are for atoms at rest. Vzz is the tensor's principal value of largest size. A coupling is the size of eQVzz/h, for the isotope's tabulated quadrupole moment Q (Stone, IAEA, INDC(NDS)-0833, 2021). A site's number counts its element's sites in the structure's order.", "Spin–orbit coupling is left out, which can move the gradients at and beside Pb. In our tests it moved some heavy elements' by next to nothing, and Bi's in Bi₂Se₃ by over half.", "We haven't compared a gradient at Pb1 and Pb2 with measurement, so the known error doesn't cover it.", "The gradients are those of the magnetic state, whose order, uneven filling of the orbitals or slight distortion can give a site a gradient or an asymmetry that the structure's symmetry forbids. Where it makes a site's atoms differ, the largest is given. An NQR line leaves out the hyperfine field of that order, which would split it.", "The remaining notes are on the crystal's structure and ground state.", "r²SCAN+U can choose the wrong magnetic order, or give one to a crystal that really has none.", "A U can give moments to a compound with one d electron that really has none, as it does the metal SrVO₃, and VO₂, whose ions really pair."], "caution": "Some of these results are doubtful; see the notes after them.", "structure": {"cell": {"a": 7.636, "b": 16.373, "c": 7.039, "beta": 119.46}, "sites": [["Pb", "4a", 0.0112, 0.0473, 0.0304], ["Pb", "4a", 0, 0.3795, 0.5], ["V", "4a", 0.0477, 0.4197, 0.0172], ["V", "4a", 0.3284, 0.2554, 0.2998], ["V", "4a", 0.537, 0.3388, 1.0073], ["O", "4a", 0.1499, 0.0974, 0.7269], ["O", "4a", 0.2064, 0.4789, 0.9799], ["O", "4a", 0.1873, 0.3613, 0.2534], ["O", "4a", 0.2067, 0.2203, 0.4773], ["O", "4a", 0.3786, 0.275, 0.0497], ["O", "4a", 0.3898, 0.0179, 0.5479], ["O", "4a", 0.4067, 0.1412, 0.2843], ["O", "4a", 0.4166, 0.4003, 0.7841], ["O", "4a", 0.5408, 0.2868, 0.5082]], "relaxed_in": "r²SCAN+U (U = 1 eV on V)", "starting_structure": "a measured one from the Crystallography Open Database"}, "values": {"sites": {"Pb1": {"Vzz_1e21_V_per_m2": -17.1, "asymmetry": 0.73}, "Pb2": {"Vzz_1e21_V_per_m2": -15.6, "asymmetry": 0.52}, "V1": {"Vzz_1e21_V_per_m2": -1.73, "asymmetry": 0.26, "Vzz_axis": "at 37° to its shortest bond (to O)", "isotope": "51V", "quadrupole_coupling_size_MHz": 2.18, "highest_NQR_line_MHz": 0.463}, "V2": {"Vzz_1e21_V_per_m2": 6.24, "asymmetry": 0.16, "Vzz_axis": "towards a neighbouring O", "isotope": "51V", "quadrupole_coupling_size_MHz": 7.84, "highest_NQR_line_MHz": 1.68}, "V3": {"Vzz_1e21_V_per_m2": 2.96, "asymmetry": 0.42, "Vzz_axis": "at 49° to its shortest bond (to O)", "isotope": "51V", "quadrupole_coupling_size_MHz": 3.72, "highest_NQR_line_MHz": 0.782}, "O1": {"Vzz_1e21_V_per_m2": -2.31, "asymmetry": 0.17, "isotope": "17O", "quadrupole_coupling_size_MHz": 1.43, "highest_NQR_line_MHz": 0.426}, "O2": {"Vzz_1e21_V_per_m2": 2.69, "asymmetry": 0.4, "isotope": "17O", "quadrupole_coupling_size_MHz": 1.67, "highest_NQR_line_MHz": 0.485}, "O3": {"Vzz_1e21_V_per_m2": 3.12, "asymmetry": 0.74, "isotope": "17O", "quadrupole_coupling_size_MHz": 1.93, "highest_NQR_line_MHz": 0.533}, "O4": {"Vzz_1e21_V_per_m2": 3.66, "asymmetry": 0.11, "isotope": "17O", "quadrupole_coupling_size_MHz": 2.27, "highest_NQR_line_MHz": 0.679}, "O5": {"Vzz_1e21_V_per_m2": 3.39, "asymmetry": 0.35, "isotope": "17O", "quadrupole_coupling_size_MHz": 2.1, "highest_NQR_line_MHz": 0.615}, "O6": {"Vzz_1e21_V_per_m2": -1.02, "asymmetry": 0.76, "isotope": "17O", "quadrupole_coupling_size_MHz": 0.634, "highest_NQR_line_MHz": 0.175}, "O7": {"Vzz_1e21_V_per_m2": -2.8, "asymmetry": 0.98, "isotope": "17O", "quadrupole_coupling_size_MHz": 1.73, "highest_NQR_line_MHz": 0.46}, "O8": {"Vzz_1e21_V_per_m2": 2.49, "asymmetry": 0.44, "isotope": "17O", "quadrupole_coupling_size_MHz": 1.54, "highest_NQR_line_MHz": 0.446}, "O9": {"Vzz_1e21_V_per_m2": 1.09, "asymmetry": 0.72, "isotope": "17O", "quadrupole_coupling_size_MHz": 0.674, "highest_NQR_line_MHz": 0.187}}}, "ground_state": {"method": "r²SCAN+U", "program": "dft", "energy_above_hull_meV_per_atom": 5, "magnetic_order": "antiferromagnetic"}, "notes_on_the_results": {"notes": ["By Löwdin's projections, V1's d orbitals hold 3.26 electrons, and dxy + dx²−y² − (dxz + dyz)/2 − dz² is −0.08, with z along the axis of Vzz; V2's d orbitals hold 3.18 electrons, and dxy + dx²−y² − (dxz + dyz)/2 − dz² is +0.41, with z along the axis of Vzz; V3's d orbitals hold 3.25 electrons, and dxy + dx²−y² − (dxz + dyz)/2 − dz² is +0.04, with z along the axis of Vzz. These counts move charge from anions to cations, so they compare only between sites with like neighbours, and to about 0.03 electron. A positive imbalance makes Vzz more positive, but uneven p orbitals, which aren't counted, often outweigh it.", "Where the asymmetry is near 1, Vzz's sign and axis say little.", "The remaining notes are on the crystal's structure and ground state.", "The electrons with a U may settle in several states, and this is the lowest that a search found in this cell."]}, "run_times": {"this_property": ["r²SCAN+U single point with electric field gradients (56 atoms, 64 k-points, spin-polarised): 8.0 min on 16 vCPUs (AMD EPYC).", "r²SCAN+U single point (56 atoms, 64 k-points, spin-polarised): 10 min on 16 vCPUs (AMD EPYC).", "Together these used 4.9 vCPU-hours."]}}